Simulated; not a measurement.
{"formula": "Ba3NiRu2O9", "space_group": "P-3m1", "property": "relaxed structure and formation energy", "method": {"name": "r²SCAN+U (U = 2.4 eV on Ni)", "program": "dft", "known_error": "On oxides and halides with a U in our tests, it missed measured formation enthalpies by 0.03 eV per atom and volumes by 1% on average. Its competing phases and elements may have used any of our builds. Put on one zero, their energies agreed within 0.13 meV per atom in nine of ten, but about one magnetic run in fifty ended in another state."}, "notes": ["A learned potential took the relaxation's first steps, and DFT finished it. No distortion of lower symmetry was looked for, except any that an order of spins or orbitals brings, so the crystal may be unstable against one.", "The hull is built from a list of measured and predicted phases of these elements, in the same method. Most of those were relaxed by a learned potential and then loosely by DFT, which in a few left the potential's cell as it was.", "The energies of the metals with a U, and of O₂, F₂ and Cl₂, each have a shift that is fitted to measured formation enthalpies.", "A label such as Ba1 counts that element's sites, in the structure's order.", "The formation energy is relative to bcc Ba, Ni's fitted energy, hcp Ru and O₂'s fitted energy.", "Its gap is called direct or indirect in the zone of the magnetic cell, which is twice as large as the crystal's primitive cell and folds its bands.", "The calculation leaves out spin–orbit coupling, which is strong on Ru, and can change or remove the moments, and with them the order and any gap.", "r²SCAN+U can choose the wrong magnetic order, or give one to a crystal that really has none."], "caution": "Some of these results are doubtful; see the notes after them.", "values": {"formation_energy_eV_per_atom": -2.153, "energy_above_hull_meV_per_atom": 11, "band_gap_eV": 1.18, "gap_is_direct": true, "least_direct_gap_eV": 1.18, "density_g_per_cm3": 6.97, "volume_Å3_per_atom": 12.97, "magnetic_order": "antiferromagnetic", "kind_of_order_is_decided_in_this_method": true, "net_moment_μB_per_formula_unit": 0.0, "dimensions_of_bonding": 3, "is_polar": false, "nearest_neighbours_Å": {"Ru–O": 1.92, "Ni–O": 2.09, "Ba–O": 2.83}, "neighbours": {"Ba1": "12 O (6 at 2.83 and 6 at 2.84 Å) [BaO₁₂ cuboctahedron]", "Ba2": "12 O (9 at 2.84 and 3 at 2.86 Å) [BaO₁₂ cuboctahedron]", "Ni": "6 O at 2.09 Å [NiO₆ octahedron]", "Ru": "6 O (3 at 1.92 and 3 at 2.02 Å) [RuO₆ octahedron]", "O1": "2 Ru at 2.02 Å (180° apart) and 4 Ba (2 at 2.84 and 2 at 2.86 Å)", "O2": "1 Ru at 1.92 Å, 1 Ni at 2.09 Å (Ru–O–Ni 179°) and 4 Ba (1 at 2.83 and 3 at 2.84 Å)"}, "shortest_distances_of_other_pairs_Å": {"Ba–Ru": 3.44, "Ba–Ni": 3.47, "Ba–Ba": 3.99}, "lowest_mixture_of_other_formulas": [{"formula": "Ba5Ru3O12", "space_group": "Pnma", "share_of_atoms": 0.444, "formation_energy_eV_per_atom": -2.309, "structure_is_by_analogy": true}, {"formula": "Ba4Ru3O12", "space_group": "R-3m", "share_of_atoms": 0.422, "formation_energy_eV_per_atom": -2.157, "structure_is_from": "our own calculations"}, {"formula": "NiO", "space_group": "Fm-3m", "share_of_atoms": 0.133, "formation_energy_eV_per_atom": -1.234, "structure_is_from": "the Materials Project"}], "energy_above_that_mixture_meV_per_atom": -52}, "structure": {"cell": {"a": 5.678, "c": 6.966}, "sites": [["Ba", "1a", 0, 0, 0], ["Ba", "2d", "1/3", "2/3", 0.3369], ["Ni", "1b", 0, 0, 0.5], ["Ru", "2d", "1/3", "2/3", 0.83], ["O", "3e", 0.5, 0, 0], ["O", "6i", 0.1726, 0.8274, 0.6749]], "relaxed_in": "r²SCAN+U (U = 2.4 eV on Ni)", "before_relaxation": {"source": "a calculated one from the Alexandria database", "space_group": "P-3m1", "cell": {"a": 5.761, "c": 7.064}, "sites": [["Ba", "1a", 0, 0, 0], ["Ba", "2d", "1/3", "2/3", 0.3344], ["Ni", "1b", 0, 0, 0.5], ["Ru", "2d", "1/3", "2/3", 0.827], ["O", "3e", 0.5, 0, 0], ["O", "6i", 0.1719, 0.8281, 0.6739]]}}, "notes_on_the_results": {"notes": ["Through its 12 O, Ba1 shares faces with 6 Ba, 2 Ni and 6 Ru, and corners with 12 Ba. Through its 12 O, Ba2 shares faces with 6 Ba, 3 Ni and 5 Ru, and corners with 12 Ba. Through its 6 O, Ni shares faces with 8 Ba, and corners with 6 Ru. Through its 6 O, Ru shares faces with 8 Ba, and corners with 3 Ni and 3 Ru (Ru–O–Ru 180°).", "The crystal lies 11 meV per atom above another structure of this formula, one from the Materials Project in space group P6_3/mmc. That structure has a formation energy of −2.164 eV per atom and 13.6 Å³ per atom, and is listed with 30 atoms in its primitive cell. On its own mesh of k-points, that structure's gap is 1.4 eV in r²SCAN+U (a full calculation may find another magnetic order, and a gap that differs by about 1 eV). The Materials Project or the COD lists a sample in that space group.", "Occupations of the d shells' natural orbitals, out of 1 for each spin, with U = 2.4 eV on Ni: Ni, majority 1.00 × 3, 0.98 × 2 and minority 0.99 × 3, 0.13 × 2.", "The crystal has moments on Ru, which has no U, and in our tests on such compounds the gap in r²SCAN+U was typically a third of HSE06's."]}, "run_times": {"relaxation_and_ground_state": ["The learned potential PET-OMat, first guess at the structure, which DFT may not use (15 atoms): 13 s on 4 vCPUs (AMD EPYC).", "r²SCAN+U single point, 7 runs (15 atoms): from 12 s (5×5×5 k-mesh, light settings) to 27 s (4×4×4 k-mesh, spin-polarised) on 4 vCPUs (AMD EPYC), summing to 2.3 min.", "r²SCAN+U single point, 10 runs (spin-polarised): from 11 s (30 atoms, 75 k-points, light settings) to 24 s (30 atoms, 144 k-points) on 16 vCPUs (AMD EPYC), summing to 2.7 min.", "r²SCAN+U relaxation, 2 runs (spin-polarised, 6 steps): 18 s (30 atoms, 36 k-points) and 19 s (15 atoms, 5×5×5 k-mesh) on 16 vCPUs (AMD EPYC).", "r²SCAN+U single point with band energies, 2 runs (30 atoms, 144 k-points, spin-polarised): 26 s (bands at 15 k-points) and 28 s (bands at 33 k-points) on 16 vCPUs (AMD EPYC).", "Together these used 78 vCPU-minutes."]}}